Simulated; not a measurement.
{"formula": "SrYAgCl6", "space_group": "P-31c", "property": "relaxed structure and formation energy", "method": {"name": "r²SCAN+rVV10", "program": "dft"}, "notes": ["A learned potential took the relaxation's first steps, and DFT finished it. No distortion of lower symmetry was looked for, except any that an order of spins or orbitals brings, so the crystal may be unstable against one.", "The hull is built from a list of measured and predicted phases of these elements, in the same method. Most of those were relaxed by a learned potential and then loosely by DFT, which in a few left the potential's cell as it was.", "In our tests the cohesive energies of 22 transition metals missed by 0.4 eV per atom on average, and a compound carries its elements' errors in proportion.", "Our list of phases has no other structure of this formula, so none was compared.", "r²SCAN+rVV10 puts Cu's and Ag's filled d levels too high, so such a compound's gap is typically 1 to 2 eV too narrow, and can close."], "structure": {"cell": {"a": 6.811, "c": 12.606}, "sites": [["Ag", "2c", "1/3", "2/3", 0.25], ["Sr", "2b", 0, 0, 0], ["Y", "2d", "2/3", "1/3", 0.25], ["Cl", "12i", 0.0112, 0.3559, 0.6291]], "relaxed_in": "r²SCAN+rVV10", "before_relaxation": {"source": "a calculated one from the Alexandria database", "space_group": "P-31c", "cell": {"a": 6.919, "c": 12.871}, "sites": [["Ag", "2c", "1/3", "2/3", 0.25], ["Sr", "2b", 0, 0, 0], ["Y", "2d", "2/3", "1/3", 0.25], ["Cl", "12i", 0.0153, 0.3551, 0.631]]}}, "values": {"formation_energy_eV_per_atom": -2.294, "energy_above_hull_meV_per_atom": 35, "cohesive_energy_eV_per_atom": 4.22, "band_gap_eV": 4.26, "gap_is_direct": false, "least_direct_gap_eV": 4.29, "density_g_per_cm3": 3.26, "volume_Å3_per_atom": 28.14, "magnetic_order": "none", "dimensions_of_bonding": 3, "is_polar": false, "nearest_neighbours_Å": {"Y–Cl": 2.64, "Ag–Cl": 2.74, "Sr–Cl": 2.89}, "neighbours": {"Ag": "6 Cl at 2.74 Å [AgCl₆ octahedron, angles 84 to 92°]", "Sr": "6 Cl at 2.89 Å [SrCl₆ octahedron]", "Y": "6 Cl at 2.64 Å [YCl₆ octahedron]", "Cl": "1 Y at 2.64 Å, 1 Ag at 2.74 Å and 1 Sr at 2.89 Å"}, "shortest_distances_of_other_pairs_Å": {"Ag–Y": 3.93}, "lowest_mixture_of_other_formulas": [{"formula": "YCl3", "space_group": "Cmcm", "share_of_atoms": 0.444, "formation_energy_eV_per_atom": -2.705, "structure_is_from": "our own calculations"}, {"formula": "SrCl2", "space_group": "Pnma", "share_of_atoms": 0.333, "formation_energy_eV_per_atom": -2.932, "structure_is_by_analogy": true}, {"formula": "AgCl", "space_group": "Fm-3m", "share_of_atoms": 0.222, "formation_energy_eV_per_atom": -0.673, "structure_is_from": "the Materials Project"}], "energy_above_that_mixture_meV_per_atom": 35}, "notes_on_the_results": {"notes": ["Through its 6 Cl, Ag shares edges with 3 Y, and corners with 6 Sr. Through its 6 Cl, Sr shares corners with 6 Ag and 6 Y. Through its 6 Cl, Y shares edges with 3 Ag, and corners with 6 Sr.", "The formation energy is relative to fcc Ag, fcc Sr (ferromagnetic in r²SCAN+rVV10, unlike the real metal; the moments lower that metal by about 8 meV per Sr atom), hcp Y (ferromagnetic in r²SCAN+rVV10, unlike the real metal; the moments lower that metal by about 40 meV per Y atom) and Cl₂ molecules.", "The YCl₃ in the mixture lies 29 meV per atom below a measured form, which is in space group C2/m (COD 1528118).", "The SrCl₂ in the mixture lies 9 meV per atom below a measured form, which is in space group Fm-3m (COD 1541509).", "No moments survive from a start with parallel spins.", "The band gap is indirect, from a point near k = (0.33, 0.33, 0.43) to Γ. The least direct gap lies at Γ. Here k is in the reciprocal axes of the conventional cell."], "on_the_method": {"known_error": "On compounds with a large volume per atom in our tests, it missed measured formation enthalpies by 0.06 eV per atom and volumes by 1.7% on average. Its competing phases and elements may have used any of our builds. Put on one zero, their energies agreed within 0.13 meV per atom in nine of ten, but about one magnetic run in fifty ended in another state."}}, "run_times": {"relaxation_and_ground_state": ["The learned potential PET-MAD, first guess at the structure, which DFT may not use (18 atoms): 18 s on 4 vCPUs (AMD EPYC).", "r²SCAN+rVV10 single point, 2 runs (18 atoms): 20 s (75 k-points) and 27 s (32 k-points, spin-polarised) on 4 vCPUs (Intel Xeon).", "r²SCAN+rVV10 relaxation (18 atoms, 32 k-points, 5 steps): 13 s on 16 vCPUs (Intel Xeon).", "r²SCAN+rVV10 single point with band energies, 2 runs (18 atoms, 32 k-points): 7 s (bands at 25 k-points) and 12 s (bands at 23 k-points) on 16 vCPUs (Intel Xeon).", "Together these used 13 vCPU-minutes."]}}